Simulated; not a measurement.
{"formula": "Ra2CeS4", "space_group": "Pbam", "property": "electric field gradients and quadrupole couplings", "method": {"name": "r²SCAN+rVV10", "program": "dft", "known_error": "In our tests on 74 crystals, 83 quadrupole couplings of various elements lay typically 10% from the measured ones, and within 25% four times in five, though small ones can be far off."}, "notes": ["The gradients are for atoms at rest. Vzz is the tensor's principal value of largest size. A coupling is the size of eQVzz/h, for the isotope's tabulated quadrupole moment Q (Stone, IAEA, INDC(NDS)-0833, 2021). A site's number counts its element's sites in the structure's order.", "Spin–orbit coupling is left out, which can move the gradients at and beside Ce. In our tests it moved some heavy elements' by next to nothing, and Bi's in Bi₂Se₃ by over half.", "We haven't compared a gradient at Ra with measurement, so the known error doesn't cover it.", "The remaining notes are on the crystal's structure and ground state.", "Nearly all the compounds of Ra from which the hull is built are copies of like elements' compounds, so a missing competing phase is likelier than usual.", "r²SCAN leaves the 4f electron of trivalent Ce at the Fermi level, which can make an insulator a metal. A partly filled 4f shell has several states in r²SCAN, and a calculation can end in one that is up to 0.1 eV per atom above the lowest.", "The gap in r²SCAN+rVV10 is typically 20 to 30% too narrow, by our tests.", "With spin–orbit coupling a gap in r²SCAN+rVV10 is usually too narrow, so it needn't be nearer the real one than the gap without."], "caution": "The crystal's structure or ground state is in some doubt; see the notes after the results.", "structure": {"cell": {"a": 7.912, "b": 12.584, "c": 4.397}, "sites": [["Ra", "4g", 0.0768, 0.3206, 0], ["Ce", "2b", 0, 0, 0.5], ["S", "4g", 0.2092, 0.0519, 0], ["S", "4h", 0.1336, 0.8062, 0.5]], "relaxed_in": "r²SCAN+rVV10", "starting_structure": "a guess, made by putting other elements into another crystal's structure, with its cell estimated from like compounds, by learned potentials and a fit to DFT's volumes"}, "values": {"sites": {"Ra": {"Vzz_1e21_V_per_m2": -19.7, "asymmetry": 0.22}, "Ce": {"Vzz_1e21_V_per_m2": 13.7, "asymmetry": 0.69}, "S1": {"Vzz_1e21_V_per_m2": -0.96, "asymmetry": 0.38, "Vzz_axis": "along b", "isotope": "33S", "quadrupole_coupling_size_MHz": 1.61, "highest_NQR_line_MHz": 0.825}, "S2": {"Vzz_1e21_V_per_m2": -0.87, "asymmetry": 0.72, "Vzz_axis": "along c", "isotope": "33S", "quadrupole_coupling_size_MHz": 1.46, "highest_NQR_line_MHz": 0.791}}}, "ground_state": {"method": "r²SCAN+rVV10", "program": "dft", "energy_above_hull_meV_per_atom": 15, "magnetic_order": "none"}, "notes_on_the_results": {"notes": ["By Löwdin's projections, S1's p orbital along the axis of Vzz holds 1.59 electrons, and the two across it 1.55 each on average; S2's p orbital along the axis of Vzz holds 1.59 electrons, and the two across it 1.55 each on average. These counts move charge from anions to cations, so they compare only between sites with like neighbours, and to about 0.03 electron. In our tests an imbalance of under 0.2 electron followed the gradient poorly.", "The remaining notes are on the crystal's structure and ground state.", "Its Ce comes out tetravalent, with no moment, which is doubtful in a compound without N, O, F or Cl: in our tests Ce was trivalent in all 30 such compounds that had a gap and a measured structure, though most of their formulas ask for that. So the real crystal, if it exists, may have moments on Ce, and then a narrower gap or none, whatever the method's usual error."]}, "run_times": {"this_property": ["r²SCAN+rVV10 single point with electric field gradients (14 atoms, 135 k-points): 31 s on 16 vCPUs (Intel Xeon).", "r²SCAN+rVV10 single point (14 atoms, 135 k-points): 41 s on 16 vCPUs (Intel Xeon).", "Together these used 19 vCPU-minutes."]}}